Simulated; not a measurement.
{"material": "amorphous Co₄₄Fe₄₃B₁₃", "nominal_atomic_percent": {"B": 13.0, "Co": 44.0, "Fe": 43.0}, "how_its_cells_were_made": "The learned potential PET-OMat-S 1.0 cooled 4 melts of about 100 atoms (starting temperature 2700 to 3000 K) at 74 to 82 K/ps, with its pressure corrected to DFT's, to 45% of their starting temperature, and then to 300 K in a few ps. VASP, in r²SCAN at one k-point, with collinear spin from a ferromagnetic start, then relaxed each glass's atoms and volume at 0 K. So fast a quench leaves more disorder than a real glass has, and the composition may really crystallise or unmix.", "cell": "Number 1 of 4. One cell's values scatter about the glass's.", "atoms_in_the_cell": {"B": 13, "Co": 43, "Fe": 42}, "structure": {"method": "A learned potential's quench, relaxed in r²SCAN by VASP.", "cubic_cell_side_angstrom": 10.158, "positions_angstrom": {"B": [[9.74, 9.36, 8.66], [6.95, 8.5, 3.98], [9.37, 4.64, 7.37], [2.42, 3.22, 3.2], [5.17, 7.94, 1.62], [3.53, 6.05, 6.85], [0.26, 5.54, 0.36], [0.03, 1.41, 1.7], [2.32, 5.28, 5.84], [5.35, 3.71, 5.16], [8.56, 4.54, 3.86], [5.34, 3.64, 1.11], [1.47, 2.73, 7.77]], "Co": [[9.81, 5.27, 2.47], [9.24, 1.36, 4.78], [4.37, 1.62, 0.37], [5.71, 7.79, 9.84], [5.01, 2.8, 6.89], [0.05, 5.8, 4.92], [5.86, 6.95, 3.2], [2.39, 5.25, 9.75], [4.39, 5.97, 8.78], [3.15, 0.81, 5.07], [6.17, 10.11, 0.3], [3.36, 7.53, 0.27], [7.22, 1.82, 6.55], [0.76, 0.85, 8.41], [0.89, 4.0, 6.38], [2.61, 9.5, 3.35], [5.85, 1.42, 8.59], [8.24, 6.7, 3.54], [8.72, 8.01, 7.5], [8.61, 3.78, 5.74], [5.37, 9.59, 2.94], [3.45, 7.38, 2.9], [6.77, 6.67, 8.12], [8.31, 6.02, 6.35], [8.8, 2.73, 2.41], [1.9, 0.94, 1.09], [4.55, 3.57, 9.21], [4.75, 7.7, 7.07], [7.57, 0.43, 3.5], [0.41, 4.2, 8.92], [6.61, 7.41, 5.65], [9.17, 0.11, 6.71], [7.68, 3.7, 8.25], [4.72, 3.95, 3.27], [2.89, 9.51, 6.81], [10.01, 9.86, 0.38], [5.05, 0.3, 6.65], [1.2, 1.49, 3.41], [3.88, 9.61, 1.16], [2.96, 4.2, 7.58], [5.51, 5.12, 6.81], [4.35, 9.53, 8.84], [1.24, 1.55, 6.12]], "Fe": [[5.28, 1.55, 4.62], [4.32, 5.97, 4.83], [0.95, 9.71, 4.98], [2.2, 2.68, 9.67], [0.62, 6.3, 7.17], [8.13, 0.73, 1.23], [6.59, 9.2, 7.92], [0.81, 8.72, 7.17], [3.57, 1.54, 2.77], [0.63, 7.46, 9.52], [3.12, 3.24, 5.2], [9.56, 7.37, 1.4], [4.61, 8.72, 4.9], [7.25, 6.51, 1.03], [6.99, 2.62, 0.18], [1.59, 8.61, 1.48], [7.19, 2.85, 4.21], [7.45, 8.64, 1.99], [8.85, 6.02, 8.99], [2.15, 9.55, 9.41], [2.19, 5.2, 3.71], [7.05, 9.8, 5.61], [2.67, 7.47, 8.17], [9.88, 9.73, 2.83], [8.16, 0.74, 8.82], [8.71, 4.34, 0.52], [6.02, 1.89, 2.24], [0.35, 3.47, 4.21], [2.35, 7.43, 5.5], [6.33, 4.95, 9.77], [1.81, 6.15, 1.6], [6.71, 5.16, 4.7], [8.11, 8.46, 9.78], [0.83, 7.49, 3.53], [3.29, 1.51, 7.85], [6.93, 4.48, 2.3], [3.28, 3.67, 1.34], [9.49, 2.42, 7.37], [9.71, 2.23, 10.0], [4.65, 5.77, 1.27], [0.95, 3.47, 1.6], [9.02, 8.34, 5.03]]}}, "density": {"method": "The volume that VASP's r²SCAN gave after the learned potential's quench.", "known_error": "Against 31 measured amorphous metals it was 3% high on average, and its root-mean-square error in a change was 9%.", "g_per_cm3": 7.95}}